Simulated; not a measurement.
{"formula": "ZrPtGa", "space_group": "P-62c", "property": "phonon-limited electrical resistivity", "method": {"name": "Harmonic phonons and their coupling to the electrons by linear response in r²SCAN, without spin–orbit coupling, and then the Boltzmann equation, whose result our own script scales to the converged plasma energy", "program": "dft", "known_error": "In our tests it gave 0.35 to 1.6 times the measured resistivities of 37 compounds, and typically 0.85 times."}, "notes": ["The mesh of phonons stands for a supercell 14 Å wide. The electrons' smearing of 0.4 eV, with which the phonons were calculated, can hide a weak charge-density wave. For the sums over the Fermi surface, the phonons and their coupling were interpolated onto a much denser mesh.", "The resistivity that is given without an axis is the inverse of the conductivity's mean over directions, the mean free path is a mean too, and the plasma energy a root mean square.", "Spin–orbit coupling is left out, which may matter with Pt.", "In our tests on 20 superconductors, λ in r²SCAN was typically 1.5 times the value inferred from experiment."], "caution": "Some of these results are doubtful; see the notes after them.", "values": {"resistivity_300K_microohm_cm": 180, "resistivity_by_axis_300K_microohm_cm": {"a": 490, "c": 78}, "resistivity_rise_300K_percent_per_K": 0.35, "resistivity_77K_microohm_cm": 34, "resistivity_of_8nm_wire_along_best_of_three_axes_300K_microohm_cm": 90, "current_weighted_mean_free_path_300K_nm": 2.3, "drude_lifetime_300K_fs": 7.7, "electronic_thermal_conductivity_by_wiedemann_franz_300K_W_per_m_K": 4.1, "plasma_energy_eV": 1.9, "plasma_energy_by_axis_eV": {"a": 1.1, "c": 2.9}, "root_mean_square_fermi_speed_1e6_m_per_s": 0.25, "states_of_both_spins_at_fermi_level_per_eV_per_atom": 0.38, "electron_phonon_coupling_lambda": 0.51, "transport_electron_phonon_coupling": 0.56, "phonon_energy_below_which_half_of_the_transport_coupling_lies_meV": 12, "phonon_energy_below_which_half_of_the_resistivity_at_77K_lies_meV": 10}, "structure": {"cell": {"a": 7.156, "c": 7.122}, "sites": [["Zr", "6h", 0.0219, 0.4087, 0.25], ["Pt", "2b", 0, 0, 0.25], ["Pt", "4f", "1/3", "2/3", 0.5316], ["Ga", "6g", 0.7332, 0, 0]], "relaxed_in": "r²SCAN", "starting_structure": "a calculated one from the Materials Project"}, "ground_state": {"method": "r²SCAN", "program": "dft", "energy_above_hull_meV_per_atom": 0, "magnetic_order": "none"}, "notes_on_the_results": {"notes": ["The density of states is averaged over much less than 0.1 eV, and a mean over that range differs from it.", "In μΩ cm, the resistivity is 1207 times the transport coupling, λ_tr, over the square of the plasma energy in eV, times 0.97 for how fully 300 K excites the phonons, and times 0.96 for the rest: the current favours the states that scatter least, and the bands change within kT of the Fermi level. The rise with temperature and the value at 77 K are by Ziman's formula, which at 77 K lay 10 to 80% above the full Boltzmann equation in our tests.", "The mean free path is so short that a real crystal's resistivity would begin to saturate, below the value given. The wire is a square one along c, the best of three directions at right angles, whose walls scatter every electron diffusely. Wires in other directions may differ: in our two tests on cubic metals, they gave up to 7% more in NiAl, and about twice as much in ReO₃.", "The mean free path isn't scaled to the converged plasma energy, and its convergence with the mesh for the Fermi surface wasn't checked. With an eighth of the points on the mesh for the Fermi surface, the resistivity comes out 5% lower, and changes by up to 5% along single directions, and the wire's differs by 4%. That is usually mostly the coarser mesh's own error, and no error bar. The full mesh's density of states is within 3% of the converged one. The phonons' own mesh wasn't refined.", "The remaining notes are on the crystal's structure and ground state.", "Spin–orbit coupling takes the ground state's density of states at the Fermi level from 0.36 to 0.27 per eV per atom."]}, "run_times": {"this_property": ["r²SCAN single point, 2 runs (18 atoms): 36 s (4×4×4 k-mesh) and 80 s (7×7×7 k-mesh) on 4 vCPUs (Intel Xeon).", "r²SCAN relaxation (18 atoms, 162 k-points, 5 steps): 26 s on 16 vCPUs (Intel Xeon).", "r²SCAN DFPT electron–phonon coupling with its ground state, Boltzmann resistivity and Eliashberg equations (18 atoms, 4×4×4 k-mesh, 2×2×2 q-mesh, 12×12×12 fine k- and q-mesh): 24 min on 60 vCPUs (Intel Xeon).", "Together these used 24 vCPU-hours."]}}